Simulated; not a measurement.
{"formula": "CoNb2S4", "space_group": "Pnnm", "property": "band gap", "method": {"name": "HSE06, without phonons or spin–orbit coupling", "program": "dft", "known_error": "In our tests on 44 magnetic insulators of 3d metals, HSE06 missed the measured gap, mostly an edge of absorption, by 0.7 eV on average, and was usually too wide."}, "notes": ["Whether the gap is direct is judged in the zone of the magnetic cell, which is twice as large as the crystal's primitive cell and folds its bands.", "HSE06 can open a false gap in a magnetic chalcogenide, pnictide or intermetallic compound of V, Cr, Fe, Co or Ni that is really a metal, or make a real gap far too wide: in one of our tests three times the measured one.", "The remaining notes are on the crystal's structure and ground state.", "r²SCAN can give a metal moments that are too large, or that the real one lacks, and can choose the wrong order."], "caution": "The crystal's structure or ground state is in some doubt; see the notes after the results.", "values": {"band_gap_eV": 0.21, "gap_type": "indirect", "least_direct_gap_eV": 0.33}, "structure": {"cell": {"a": 5.809, "b": 11.946, "c": 3.368}, "sites": [["Co", "2a", 0, 0, 0], ["Nb", "4g", 0.0052, 0.2517, 0], ["S", "4g", 0.3289, 0.6195, 0], ["S", "4g", 0.3283, 0.8804, 0]], "relaxed_in": "r²SCAN", "starting_structure": "a guess, made by putting other elements into another crystal's structure, and relaxing or resizing it with learned potentials"}, "ground_state": {"method": "r²SCAN", "program": "dft", "energy_above_hull_meV_per_atom": 0, "band_gap_eV": 0.0, "magnetic_order": "antiferromagnetic"}, "notes_on_the_results": {"notes": ["The remaining notes are on the crystal's structure and ground state.", "The ground state's bands, in r²SCAN, touch or overlap only slightly, and that functional can close a real gap."]}, "run_times": {"this_property": ["HSE06 single point with band energies, 4 runs (28 atoms, 32 k-points, bands at 4 k-points, spin-polarised): 86 s to 1.9 min each on 32 vCPUs (AMD EPYC), summing to 6.5 min.", "PBEsol+U single point, 2 runs (28 atoms, 8 k-points, spin-polarised): 15 to 18 s each on 4 vCPUs (AMD EPYC).", "PBEsol+U search for the lowest filling of the orbitals (28 atoms, 8 k-points, spin-polarised, light settings): 4.3 min on 4 vCPUs (AMD EPYC).", "Together these used 3.8 vCPU-hours."]}}